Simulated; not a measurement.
{"formula": "Eu3Ga2As4", "space_group": "C2/c", "property": "magnetic ground state among collinear orders", "method": {"name": "r²SCAN+rVV10", "program": "dft", "known_error": "On compounds whose moments are Eu's in our tests, it told rightly whether a magnet has a net moment or is an antiferromagnet in 40 of 65, gave a net moment to 25 of the 51 antiferromagnets, and gave moments to all 6 that have no magnetic order. Its competing phases and elements may have used any of our builds. Put on one zero, their energies agreed within 0.13 meV per atom in nine of ten, but about one magnetic run in fifty ended in another state."}, "notes": ["The moments are spins alone, and a site's is that within a sphere whose radius is about 0.4 of its atom's shortest bond.", "A label such as Eu1 counts that element's sites, in the structure's order.", "The polarisation is averaged over about 0.1 eV.", "r²SCAN can make the volume of a compound of divalent Eu 5% too small."], "caution": "Some of these results are doubtful; see the notes after them.", "values": {"magnetic_order": "ferromagnetic", "kind_of_order_is_decided_in_this_method": true, "net_moment_μB_per_formula_unit": 21.0, "magnetisation_T": 1.08, "site_moments_μB": {"Eu1": 6.78, "Eu2": 6.84, "As1": -0.04, "As2": -0.04}, "spin_polarisation_at_fermi_level_percent": 100, "whole_band_gap_of_the_insulating_spin_eV": 1.17, "list_of_orders": [{"order": "parallel spins", "energy_meV_per_magnetic_atom": 0}, {"order": "spins opposed in none of the Eu1–Eu2 pairs at 3.76 Å, none of the Eu1–Eu1 pairs at 3.93 Å and all of the Eu2–Eu2 pairs at 4.27 Å", "energy_meV_per_magnetic_atom": 8.9}, {"order": "spins opposed in half of the Eu1–Eu2 pairs at 3.76 Å, none of the Eu1–Eu1 pairs at 3.93 Å and all of the Eu2–Eu2 pairs at 4.27 Å", "energy_meV_per_magnetic_atom": 17.6}, {"order": "spins opposed in all of the Eu1–Eu2 pairs at 3.76 Å, none of the Eu1–Eu1 pairs at 3.93 Å and none of the Eu2–Eu2 pairs at 4.27 Å", "energy_meV_per_magnetic_atom": 18.2}]}, "structure": {"cell": {"a": 13.216, "b": 10.342, "c": 6.653, "beta": 91.5}, "sites": [["Eu", "4e", 0, 0.101, 0.25], ["Eu", "8f", 0.1215, 0.3748, 0.9745], ["Ga", "8f", 0.2037, 0.1212, 0.5868], ["As", "8f", 0.1134, 0.3269, 0.4773], ["As", "8f", 0.1538, 0.0887, 0.9359]], "relaxed_in": "r²SCAN+rVV10", "starting_structure": "a calculated one from the Materials Project"}, "ground_state": {"method": "r²SCAN+rVV10", "program": "dft", "energy_above_hull_meV_per_atom": 31}, "notes_on_the_results": {"notes": ["By their coarse meshes of k-points, the list's energies can be several meV off.", "This is the lowest state found from ten collinear starts. The list's distances and energies, per Eu, are from rougher runs with fewer k-points, on the structure relaxed from parallel spins. With the full k-points, and relaxed only where that promised a gain, the best other state lies 8.8 meV per Eu higher. The list leaves out further states, from +18.7 up.", "It is a half-metal, with its gap in the minority spin. r²SCAN puts europium's filled 4f states too high, which often closes a gap, and then makes its magnetic order and spin polarisation unreliable. In that functional the crystal's electrons nearly fill whole bands, so the real one may well be a semiconductor.", "r²SCAN+rVV10 can choose the wrong magnetic order in a metal."]}}